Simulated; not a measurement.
{"formula": "SiO2", "space_group": "I-42d", "property": "quasiparticle band gap", "method": {"name": "G₀W₀ from r²SCAN, without phonons or spin–orbit coupling", "program": "dft", "known_error": "In our tests on 11 crystals to which it gave over 7 eV, G₀W₀ from r²SCAN missed the measured band gap by 0.45 eV on average and by up to 0.9, and was too wide in all five oxides and too narrow in three of four fluorides."}, "notes": ["Those differ slightly, which adds to the error of any difference between the runs, and can by itself fail a check.", "Excitons absorb light below this gap: by some tens of meV in a covalent semiconductor, by up to several tenths of an eV in an oxide, and by 1 to 4 eV where molecular ions or separate groups, such as NO₂⁻ or VO₄³⁻, hold them.", "The DFT code gives the quasiparticle levels, and our own scripts extrapolate them in plane waves and k-points and interpolate them onto a denser mesh of k-points.", "Coordinates of k are in the reciprocal axes of the conventional cell.", "The remaining notes are on the crystal's structure and ground state.", "A real form can lie above another if it is made at high pressure or temperature. DFT can also misrank two forms, as r²SCAN puts rutile above anatase, and hcp Co above bcc."], "caution": "Some of these results are doubtful; see the notes after them.", "structure": {"cell": {"a": 4.951, "c": 7.315}, "sites": [["Si", "4a", 0, 0, 0], ["O", "8d", 0.0972, 0.25, 0.125]], "relaxed_in": "r²SCAN", "starting_structure": "a calculated one from the Materials Project"}, "values": {"band_gap_eV": 9.8, "gap_type": "direct, or nearly so", "valence_top_at": "Γ", "conduction_bottom_at": "Γ", "least_direct_gap_eV": 9.8, "numerical_error_eV": 0.07, "quasiparticle_weight_at_valence_top": 0.82, "quasiparticle_weight_at_conduction_bottom": 0.89, "gap_between_the_same_states_in_r²SCAN_eV": 6.55, "gap_between_the_same_states_with_bare_exchange_eV": 16.0}, "measured": ["Measured on SiO2 (amorphous, fused silica): band gap 9.0 eV (298 K).", "Measured on SiO2 (phase not stated): band gap 9.0 eV (indirect).", "Measured on SiO2 (P42/mnm): optical gap 8.75 eV (single crystal, 290 K, optical absorption threshold)."], "ground_state": {"method": "r²SCAN", "program": "dft", "energy_above_hull_meV_per_atom": 6, "band_gap_eV": 6.55, "magnetic_order": "none"}, "notes_on_the_results": {"notes": ["Other k-points, in another valley or along a flat band, lie so near an edge in energy that whether the gap is direct is too close to tell. Taken at face value, the valence band is 0.03 eV lower at a point near k = (0.2, 0, 0) than at Γ.", "On 64 k-points, with the screening and the empty bands cut off at 100 eV, G₀W₀'s gap is an unconverged 9.12 eV. Extrapolating the mesh, from 27 and 64 points, changes that by −0.02 eV. Extrapolating the basis, by runs with harder PAW files and cutoffs of up to 400 eV on a coarser mesh, and by a remainder that is fitted to higher cutoffs in small cells, changes it by +0.69 eV. The numerical error is about ±0.07 eV, mostly from the basis.", "The remaining notes are on the crystal's structure and ground state.", "The crystal lies 6 meV per atom above another structure of this formula, a measured one (COD 9005017) in space group P3_221."]}, "run_times": {"this_property": ["G₀W₀@r²SCAN quasiparticle energies with their ground state, 3 runs (6 atoms, 220 bands, 100 eV screening cutoff): from 4 s (2×2×2 k-mesh) to 13 s (4×4×4 k-mesh) on 4 vCPUs, summing to 24 s.", "G₀W₀@r²SCAN quasiparticle energies with their ground state, 3 runs (6 atoms, 2×2×2 k-mesh): from 22 s (448 bands, 165 eV screening cutoff) to 5.6 min (1,645 bands, 400 eV screening cutoff) on 4 vCPUs, summing to 7.6 min.", "r²SCAN single point with band energies (6 atoms, 5×5×5 k-mesh, bands at 13 k-points): 5 s on 4 vCPUs (AMD EPYC).", "Together these used 32 vCPU-minutes."]}}